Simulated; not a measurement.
{"formula": "HgInS", "space_group": "C2/m", "property": "Bader charges", "method": {"name": "r²SCAN+rVV10, with Bader's analysis of the density", "program": "our DFT code", "known_error": "In our tests on over 100 crystals, our DFT code's and VASP's mean charges of an element differed by 0.01 e in the median, and by about 0.3 e at most, in perchlorates, where our DFT code's match a calculation with all the electrons."}, "notes": ["A Bader charge is not an oxidation state: in a salt it's usually smaller, and in an alloy it also counts how the atoms share the space.", "Our own script averages the atoms' charges, and gives any maximum of the density on a bond between two like atoms of a non-metal or metalloid to those atoms.", "The values leave out spin–orbit coupling.", "The remaining notes are on the crystal's structure and ground state.", "Without spin–orbit coupling, a narrow gap in r²SCAN+rVV10 of a compound of Sb, Te, Hg or Tl can be too wide as well as too narrow."], "values": {"mean_charges_e": {"Hg": 0.02, "In": 0.92, "S": -0.94}, "mean_basin_volumes_Å3": {"Hg": 32.7, "In": 22.5, "S": 27.8}}, "structure": {"cell": {"a": 11.023, "b": 3.853, "c": 8.397, "beta": 111.39}, "sites": [["Hg", "4i", 0.1252, 0, 0.4401], ["In", "4i", 0.1028, 0, 0.9429], ["S", "4i", 0.3283, 0, 0.1978]], "relaxed_in": "r²SCAN+rVV10", "starting_structure": "a calculated one from the Alexandria database"}, "ground_state": {"method": "r²SCAN+rVV10", "program": "our DFT code", "energy_above_hull_meV_per_atom": 82, "magnetic_order": "none"}, "run_times": {"this_property": ["Our DFT code, r²SCAN+rVV10 single point with Bader charges (6 atoms, 240 k-points): 28 s on 4 vCPUs (Intel Xeon)."]}}